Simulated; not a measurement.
{"formula": "Ca6P2N", "space_group": "P2_1/c", "property": "magnetic moments under pressure", "method": {"name": "r²SCAN+rVV10, from cells of slightly less and more volume with the shape and atoms relaxed, at 0 K", "program": "dft", "known_error": "In our tests of r²SCAN on three strongly magnetic metals, the net moment's fall with pressure was within 12% of the measured one in two of them, but three times too small in YFe₂, and in 29 crystals whose d ln m/d ln V was 1 or more, another meta-GGA found no magnetic order in half, and typically differed by a factor of two in the rest."}, "notes": ["The remaining notes are on the crystal's structure and ground state.", "r²SCAN+rVV10 can give a metal moments that are too large, or that the real one lacks, and can choose the wrong order."], "caution": "Some of these results are doubtful; see the notes after them.", "structure": {"cell": {"a": 6.514, "b": 7.55, "c": 11.119, "beta": 124.46}, "sites": [["Ca", "4e", 0.1212, 0.0381, 0.2436], ["Ca", "4e", 0.2134, 0.7101, 0.0574], ["Ca", "4e", 0.3671, 0.1586, 0.0601], ["P", "4e", 0.2921, 0.1081, 0.7451], ["N", "2a", 0, 0, 0]], "relaxed_in": "r²SCAN+rVV10", "starting_structure": "a calculated one from the Alexandria database"}, "values": {"log_moment_slope_with_log_volume": -0.16, "hydrostatic_bulk_modulus_GPa": 41.4}, "ground_state": {"method": "r²SCAN+rVV10", "program": "dft", "energy_above_hull_meV_per_atom": 63, "magnetic_order": "ferromagnetic"}, "notes_on_the_results": {"notes": ["With 2% less and more volume (steps of 0.02 in ln V), and the shape and atoms relaxed, in the same magnetic order, the pressure changes by +0.86 and −0.79 GPa, which is a bulk modulus of 41.4 GPa. Each 1% of volume changes a by 0.37%, b by 0.18% and c by 0.42%, and the angles too.", "The integral of the spin density's size, which is 0.21 μB per atom, changes by +0.38% when squeezed and by −0.27% when stretched, so d ln m/d ln V is −0.16. The net moment doesn't change.", "Its elastic constants didn't settle whether the structure is mechanically stable, and these results are for it with its symmetry kept.", "The remaining notes are on the crystal's structure and ground state.", "The ground state's bands, in r²SCAN+rVV10, touch or overlap only slightly, and that functional can close a real gap."]}, "run_times": {"this_property": ["r²SCAN+rVV10 relaxation in a fixed cell, 7 runs (18 atoms, 200 k-points, spin-polarised): from 84 s (3 steps) to 3.3 min (4 steps) on 16 vCPUs (Intel Xeon), summing to 14 min."]}}